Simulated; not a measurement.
{"formula": "Sc4NiIn3", "space_group": "P4/mmm", "property": "magnetic ground state among collinear orders", "method": {"name": "r²SCAN", "program": "dft", "known_error": "On metals with no moment on V to Ni or in an f shell in our tests, it told rightly whether a magnet has a net moment or is an antiferromagnet in 4 of 7, gave moments to 7 of 18 that have no magnetic order, and made weak magnets' moments several times too large. Its competing phases and elements may have used any of our builds. Put on one zero, their energies agreed within 0.13 meV per atom in nine of ten, but about one magnetic run in fifty ended in another state."}, "notes": ["The moments are spins alone, and a site's is that within a sphere whose radius is about 0.4 of its atom's shortest bond.", "A label such as Sc2 counts that element's sites, in the structure's order.", "r²SCAN can give a metal moments that are too large, or that the real one lacks, and can choose the wrong order."], "caution": "Some of these results are doubtful; see the notes after them.", "structure": {"cell": {"a": 3.214, "c": 15.993}, "sites": [["Sc", "2g", 0, 0, 0.0945], ["Sc", "2g", 0, 0, 0.3645], ["Ni", "1c", 0.5, 0.5, 0], ["In", "1d", 0.5, 0.5, 0.5], ["In", "2h", 0.5, 0.5, 0.231]], "relaxed_in": "r²SCAN", "starting_structure": "a calculated one from the Alexandria database"}, "values": {"magnetic_order": "antiferromagnetic", "kind_of_order_is_decided_in_this_method": false, "net_moment_μB_per_formula_unit": 0.0, "site_moments_μB": {"Sc2": [0.37, -0.37], "Ni": [0.03, -0.03]}, "list_of_orders": [{"order": "the ground state's order (spins opposed in none of the Sc2–Sc2 pairs at 3.21 Å, all at 4.33 Å and none at 11.66 Å)", "energy_meV_per_magnetic_atom": -2.0}, {"order": "spins opposed in none of the Sc2–Sc2 pairs at 3.21 Å, all at 4.33 Å and all at 11.66 Å", "energy_meV_per_magnetic_atom": -0.4}, {"order": "parallel spins", "energy_meV_per_magnetic_atom": 0}, {"order": "spins opposed in none of the Sc2–Sc2 pairs at 3.21 Å, none at 4.33 Å and all at 11.66 Å", "energy_meV_per_magnetic_atom": 0.7}]}, "ground_state": {"method": "r²SCAN", "program": "dft", "energy_above_hull_meV_per_atom": 37}, "notes_on_the_results": {"notes": ["By their coarse meshes of k-points, the list's energies can be several meV off.", "The magnetic order is undecided, since the lowest states are too close to rank with confidence. One of them has a net moment of 0.9 μB per formula unit, and the values are for another. Spins are parallel out to 3.21 Å, and opposed in all of the Sc2–Sc2 pairs at 4.33 Å and in none at 4.54 Å. The spins form (001) layers 4.3 to 11.7 Å apart, two up and two down.", "This is the lowest state found from 14 collinear starts. The list's distances and energies, per magnetic atom, are from rougher runs with fewer k-points, on the structure relaxed from parallel spins. With the full k-points, and relaxed only where that promised a gain, this state lies 1.7 meV per magnetic atom below parallel spins. Relaxing this order promised next to no gain, so its structure is the one to which the parallel start relaxed. The list leaves out further states, from +16.8 up. The atoms that count as magnetic here are half of the Sc."]}}